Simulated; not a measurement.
{"what": "The passage of one Ca atom through monolayer 1T-SnS₂ with one S vacancy in the upper face.", "series": ["Metals through monolayer 1T-SnS₂ with one S vacancy in the upper face (the metal changes)", "Ca through openings in monolayer 1T-SnS₂ (the opening changes)", "Ca through sheets with one chalcogen vacancy in the upper face (the sheet changes)"], "method": "Plane-wave PAW DFT in our DFT code, with a smooth cutoff about 330 eV, Gaussian smearing of 0.01 eV, a dipole correction and a search for lower electronic states at each minimum and top. Structures, and every value that names no other method, are from r²SCAN+rVV10 on Γ alone, at its own lattice constant. The values of HSE06+rVV10, rev-vdW-DF2, RPBE are single points at those structures, and not their own minima or saddles. HSE06's rVV10 has our DFT code's own fitted damping. RPBE has no dispersion. Each value under energies includes the change that r²SCAN+rVV10 gave on a Γ-centred 3×3 k-mesh. The periodic cell is neutral, with one guest, and the sheet free-standing, with no substrate, metal film or field. Energies are static, with no zero-point or thermal terms, and with collinear spin and no spin–orbit coupling.", "search": "The learned potential PET-MAD-S 1.6 proposed the structures: it dropped the atom on up to ten spots of each face (or of one, where they're alike) and put it at 16 random places in the sheet, all within 2.7 Å of the defect's middle, and relaxed 12 ways through, of which 2 had their minima relaxed in DFT. The minima and tops given here were then relaxed in r²SCAN+rVV10, with every atom free and the cell fixed, the tops by a climbing elastic band. The atom was also dropped into the widest channel in r²SCAN+rVV10 itself. The path is the lowest over all those hops, which may be joined through copies by symmetry. Hops that looked far lower than the highest weren't climbed. No path was tried on which the atom stays behind in place of one of the sheet's, so a lower route may exist. The landings and the path were chosen on the coarser k-mesh. In choosing the deepest minimum, one more within 0.15 eV of the lowest was also compared on the finer one.", "lab_check": "The barriers are unchecked, as we found no measured one for a metal's passage through a known opening. Against related measurements, mostly on supported sheets or bulk crystals, r²SCAN+rVV10 missed two of our marks. Taking a top under the free atom's energy plus 0.3 eV as passable, it gave 4 of 5 reported outcomes (3 of them inferred with DFT's help), but not the only one that was blocked, Au at bilayer silica. For K on graphene it gave a binding 46% (0.46 eV) stronger, and a height just over 7% lower, than those on graphite, against marks of 25% and 7%. It met our marks on 6 bond lengths in graphene's holes (1.2% off on average; 4 are EXAFS fits of N-doped carbon powders) and on adatoms' sites and magnetism (5 of 6 right, but not Co's site).", "known_errors": "The search can miss a lower path or minimum. A second one, with other random starts and twice the effort, moved 5 of 58 random cases' barriers by over 0.1 eV: one down by 0.4 eV (53%), and four up by 8 to 14%. Another learned potential led DFT to a barrier over 0.1 eV lower in 2 of 27 (by 4 to 5%), and to such a deeper minimum in 1 of 28 (by 7% of its binding). Cells about twice as large moved 10 barriers by 0.05 eV on average (1.5% of their mean, but 45% of the smallest), and their binding energies by up to 7%, though the cases that depend most on the k-mesh weren't among them. In 4 cases VASP, on the same structures, differed by up to 0.02 eV in the barrier (at most 8%) and up to 0.13 eV in the binding energy (29% of that one).", "definitions": "A minimum counts if the guest has pulled none of the sheet's atoms from its place and lies within 3.5 Å of the defect's axis, or else only where no other was found. A landing is the lowest such one that an atom dropped from that side relaxed into, which can lie within the sheet, or at which the proposed paths stopped at over 2.0 Å from the middle on that side, if the way from there has the same top. A barrier is the path's top over that landing, so it leaves out the energy to get away again afterwards. The binding energy is the free atom's and the empty sheet's, less that of the deepest minimum that counts, which needn't lie on the path. A height is over the sheet's middle plane, as that lies about the atom. The solid metal is fcc Ca. An atom is out of its place if it has lost over half of its bonds or, except at a landing, if the guest has taken its site. Such exchanges weren't searched for, and can lie much deeper.", "empty_sheet": {"cell": "Sn16S31", "unstrained_lattice_constant_A": 3.655, "faces_are_alike": false, "widest_straight_channel_radius_to_the_nuclei_A": 1.97, "cell_moment_muB": {"r²SCAN+rVV10": 0.0, "HSE06+rVV10": 0.0, "rev-vdW-DF2": 0.0, "RPBE": 0.0}, "highest_filled_and_lowest_empty_level_from_the_upper_vacuum_eV": {"r²SCAN+rVV10": [-6.21, -5.1], "HSE06+rVV10": [-6.47, -4.92]}, "about": "This is the lowest form that was found from starts near the plain cut. One whose atoms have hopped to other sites could be lower.", "largest_move_as_the_opening_relaxed_A": 0.54}, "free_atom_moment_muB": {"r²SCAN+rVV10": 0.0, "HSE06+rVV10": 0.0, "rev-vdW-DF2": 0.0, "RPBE": 0.0}, "outcome": "A trap lies on the path, out of which the atom has to climb about 2.4 eV in r²SCAN+rVV10, more than the barrier from above. On the way from below the atom meets a trap, out of which it has to climb about 1.8 eV in r²SCAN+rVV10, more than the barrier from that side.", "energies": {"barrier_from_above_eV": {"r²SCAN+rVV10": 1.25, "HSE06+rVV10": 1.41, "rev-vdW-DF2": 0.96, "RPBE": 0.65}, "barrier_from_below_eV": {"r²SCAN+rVV10": 1.72, "HSE06+rVV10": 1.87, "rev-vdW-DF2": 1.48, "RPBE": 1.1}, "binding_energy_eV": {"r²SCAN+rVV10": 4.83, "HSE06+rVV10": 4.53, "rev-vdW-DF2": 4.53, "RPBE": 3.97}, "top_over_the_free_atom_eV": {"r²SCAN+rVV10": -3.11, "HSE06+rVV10": -2.66, "rev-vdW-DF2": -3.05, "RPBE": -2.87}, "deepest_minimum_over_the_solid_metal_eV": {"r²SCAN+rVV10": -2.59}, "top_over_the_solid_metal_eV": {"r²SCAN+rVV10": -0.87}, "deepest_minimum_over_an_adatom_on_the_perfect_sheet_eV": {"r²SCAN+rVV10": -0.72, "HSE06+rVV10": -0.73, "rev-vdW-DF2": -0.63, "RPBE": -0.67}, "top_over_an_adatom_on_the_perfect_sheet_eV": {"r²SCAN+rVV10": 1.0, "HSE06+rVV10": 1.14, "rev-vdW-DF2": 0.85, "RPBE": 0.42}}, "landing_from_above": {"nearest_neighbours_A": {"S": [2.67, 2.83], "Sn": [2.96]}, "guest_hirshfeld_moment_muB": 0.0, "guest_bader_charge_e": 1.49, "sheet_bonds_opened": ["S–Sn from 2.70 to 3.34 Å", "S–Sn from 2.58 to 3.39 Å"], "sheet_bonds_made": ["S–Sn from 2.90 to 2.48 Å"], "largest_move_of_a_sheet_atom_A": 1.19, "cell_moment_muB": {"r²SCAN+rVV10": 0.0, "HSE06+rVV10": 0.0, "rev-vdW-DF2": 0.0, "RPBE": 0.0}, "highest_filled_and_lowest_empty_level_from_the_upper_vacuum_eV": {"r²SCAN+rVV10": [-5.37, -4.37], "HSE06+rVV10": [-5.57, -4.2]}}, "landing_from_below": {"height_A": -3.18, "nearest_neighbours_A": {"S": [2.57, 2.64, 2.66]}, "guest_hirshfeld_moment_muB": 0.0, "guest_bader_charge_e": 1.53, "largest_move_of_a_sheet_atom_A": 0.74, "cell_moment_muB": {"r²SCAN+rVV10": 0.0, "HSE06+rVV10": 0.0, "rev-vdW-DF2": 0.0, "RPBE": 0.0}, "highest_filled_and_lowest_empty_level_from_the_upper_vacuum_eV": {"r²SCAN+rVV10": [-5.84, -5.07], "HSE06+rVV10": [-6.03, -4.89]}}, "top_of_the_path": {"height_A": -3.29, "nearest_neighbours_A": {"S": [2.61, 2.65, 2.68]}, "guest_hirshfeld_moment_muB": 0.0, "guest_bader_charge_e": 1.54, "sheet_bonds_opened": ["S–Sn from 2.54 to 4.21 Å", "S–Sn from 2.54 to 4.19 Å", "S–Sn from 2.57 to 3.87 Å"], "largest_move_of_a_sheet_atom_A": 2.11, "cell_moment_muB": {"r²SCAN+rVV10": 0.0, "HSE06+rVV10": 0.0, "rev-vdW-DF2": 0.0, "RPBE": 0.0}, "highest_filled_and_lowest_empty_level_from_the_upper_vacuum_eV": {"r²SCAN+rVV10": [-5.94, -5.12], "HSE06+rVV10": [-6.07, -4.98]}, "energy_of_bending_the_sheet_alone_eV": 3.6}, "lower_minimum_with_an_atom_of_the_sheet_out_of_its_place": {"under_the_deepest_that_counts_eV": 0.75, "height_A": 0.39, "from_the_axis_A": 1.93, "nearest_neighbours_A": {"S": [2.69, 2.72, 2.84, 2.86, 2.92], "Sn": [3.34]}, "sheet_bonds_opened": ["S–Sn from 2.54 to 5.19 Å", "S–Sn from 2.57 to 5.10 Å"]}, "path": {"about": "From above to below, in r²SCAN+rVV10, without the finer mesh. Energies count from the landing from above, and the images' include the smearing's entropy.", "steps": [{"minimum_eV": 0.0, "nearest_neighbours_A": {"S": [2.67, 2.83], "Sn": [2.96]}}, {"hop": "climbed", "top_eV": 0.45, "images_height_A": [2.56, 2.43, 2.15, 2.44, 2.27, 1.86], "images_eV": [0.0, 0.27, 0.14, 0.45, 0.23, 0.03], "images_cell_moment_muB": [0, 0, 0, 0, 0, 0], "its_dips_relaxed": [{"minimum_eV": 0.03, "height_A": 1.86, "nearest_neighbours_A": {"S": [2.66, 2.9, 2.93, 3.0], "Sn": [3.01]}}]}, {"minimum_eV": 0.03, "height_A": 1.86, "nearest_neighbours_A": {"S": [2.66, 2.91, 2.93, 3.0], "Sn": [3.01]}}, {"hop": "climbed", "top_eV": 0.6, "images_height_A": [1.86, 1.49, 1.51, 1.35, 0.91, 0.39], "images_eV": [0.03, 0.6, 0.21, -0.58, -0.88, -1.23], "images_cell_moment_muB": [0, 0, 0, 0, 0, 0]}, {"minimum_eV": -1.23, "height_A": 0.39, "nearest_neighbours_A": {"S": [2.69, 2.72, 2.84, 2.86, 2.92], "Sn": [3.34]}}, {"hop": "climbed", "images_height_A": [0.39, -0.06, -1.03, -2.04, -3.26, -3.29, -3.12, -3.2, -3.18], "images_eV": [-1.23, -0.54, 0.1, 0.55, 0.69, 1.13, -0.02, -0.45, -0.47], "images_cell_moment_muB": [0, 0, 0, 0, 0, 0, 0, 0, 0]}, {"minimum_eV": -0.47, "height_A": -3.18, "nearest_neighbours_A": {"S": [2.57, 2.64, 2.66]}}], "crosses_this_far_from_the_axis_A": 1.9, "higher_paths_tops_eV": [1.21]}, "structures": {"about": "Cartesian positions in Å, from r²SCAN+rVV10, of the guest and of 24 of the sheet's atoms about its way.", "cell": [[14.62, 0.0, 0.0], [-7.31, 12.662, 0.0], [0.0, 0.0, 17.0]], "empty": ["Sn -1.66 0.96 0.51", "S -1.89 -1.12 -1.50", "Sn -3.61 4.19 0.14", "S -1.78 3.39 1.67", "S -3.45 1.99 -1.14", "Sn -0.08 -2.30 -0.35", "S 1.70 -3.05 1.30", "S 0.00 -4.39 -1.63", "Sn 1.95 1.22 -0.35", "S 3.49 0.05 1.30", "S 1.73 -1.00 -1.58", "Sn -0.02 4.22 0.03", "S 1.86 3.09 1.40", "S 0.03 2.20 -1.50", "S -1.86 5.27 -1.41", "Sn 3.62 -2.09 -0.10", "S 3.81 2.20 -1.63", "S 1.82 5.29 -1.45", "Sn -5.43 1.03 0.14", "S -3.83 -0.15 1.67", "S -5.50 -1.03 -1.41", "S -5.50 3.18 1.57", "Sn -3.67 -2.10 0.03", "S -1.75 -3.16 1.40"], "landing_from_above": ["Ca -1.38 0.47 2.21", "Sn -1.69 1.03 -0.69", "S -1.90 -1.26 -1.90", "Sn -3.61 4.18 0.11", "S -1.77 3.21 1.60", "S -3.76 2.18 -1.53", "Sn 0.00 -2.27 -0.52", "S 1.74 -3.15 1.32", "S -0.01 -4.44 -1.64", "Sn 1.63 1.00 0.32", "S 3.70 -0.14 1.60", "S 1.84 -1.08 -1.55", "Sn 0.02 4.22 0.08", "S 1.82 3.36 1.66", "S 0.14 2.39 -1.67", "S -1.83 5.28 -1.36", "Sn 3.64 -2.12 0.01", "S 3.49 2.02 -1.22", "S 1.87 5.32 -1.36", "Sn -5.53 1.07 0.00", "S -3.91 -0.06 1.56", "S -5.51 -1.05 -1.46", "S -5.49 3.16 1.51", "Sn -3.62 -2.01 -0.03", "S -1.53 -2.48 1.39"], "landing_from_below": ["Ca -1.71 1.15 -2.90", "Sn -1.65 1.02 0.51", "S -1.87 -1.27 -1.81", "Sn -3.63 4.26 0.12", "S -1.81 3.34 1.63", "S -3.57 2.08 -1.27", "Sn 0.03 -2.32 -0.53", "S 1.70 -3.11 1.27", "S 0.01 -4.47 -1.71", "Sn 1.71 1.03 0.32", "S 3.77 -0.16 1.58", "S 1.82 -1.09 -1.62", "Sn 0.02 4.29 0.06", "S 1.82 3.41 1.62", "S 0.11 2.34 -1.54", "S -1.84 5.28 -1.41", "Sn 3.63 -2.08 -0.06", "S 3.56 2.06 -1.26", "S 1.84 5.31 -1.43", "Sn -5.51 1.02 0.10", "S -3.79 -0.15 1.54", "S -5.51 -1.01 -1.50", "S -5.46 3.16 1.52", "Sn -3.68 -2.10 -0.11", "S -1.69 -3.02 1.20"], "top_of_the_path": ["Ca -1.74 1.18 -2.97", "Sn -1.71 0.92 0.50", "S -1.76 -1.45 -3.26", "Sn -3.63 4.25 0.18", "S -1.77 3.22 1.60", "S -3.58 1.99 -1.19", "Sn 0.21 -2.41 -2.44", "S 1.76 -3.17 1.37", "S -0.01 -4.72 -1.82", "Sn 1.82 1.14 0.09", "S 3.68 -0.07 1.60", "S 1.83 -0.92 -1.59", "Sn 0.00 4.26 0.01", "S 1.80 3.28 1.56", "S 0.15 2.37 -1.63", "S -1.87 5.28 -1.38", "Sn 3.57 -2.14 0.11", "S 3.69 2.16 -1.31", "S 1.85 5.33 -1.39", "Sn -5.53 1.04 0.28", "S -3.79 -0.06 1.77", "S -5.42 -1.05 -1.24", "S -5.48 3.20 1.62", "Sn -3.82 -2.20 0.34", "S -1.59 -2.82 0.95"]}, "run_times": ["relaxation with r²SCAN+rVV10 in our DFT code (3 atoms): 7 s on 8 vCPUs (AMD EPYC).", "starting structures, relaxed by the learned potential PET-MAD-S 1.6 (47 atoms): 28 s on 4 vCPUs (AMD EPYC).", "r²SCAN+rVV10 relaxations in our DFT code, with searches for lower electronic states, 26 runs (47 to 48 atoms): 24 to 193 s each on 16 vCPUs (AMD EPYC, AMD EPYC 9755, Intel Xeon).", "a search for resting places and paths, by the learned potential PET-MAD-S 1.6 (48 atoms): 854 s on 8 vCPUs (Intel Xeon).", "r²SCAN+rVV10 climbing elastic band in our DFT code, with a search for lower electronic states at its top, 5 runs (48 atoms): 151 to 527 s each on 16 vCPUs (AMD EPYC, Intel Xeon).", "single points in our DFT code, with searches for lower electronic states, by r²SCAN+rVV10, rev-vdW-DF2, RPBE, 6 runs (1 to 48 atoms): 56 to 221 s each on 16 vCPUs (AMD EPYC, Intel Xeon).", "HSE06+rVV10 single point in our DFT code, started from r²SCAN+rVV10's, with searches for lower electronic states, 3 runs (48 atoms): 17 to 20 s each on one H100.", "single points in our DFT code, with searches for lower electronic states, by r²SCAN+rVV10 (47 atoms): 36 s on 16 vCPUs (AMD EPYC).", "HSE06+rVV10 single point in our DFT code, started from r²SCAN+rVV10's, with searches for lower electronic states, 2 runs (1 to 47 atoms): 17 to 23 s each on one H200.", "r²SCAN+rVV10 relaxation of the solid metal in our DFT code (1 atoms): 32 s on 8 vCPUs (AMD EPYC)."]}